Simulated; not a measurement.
{"formula": "KMnAsCl6", "space_group": "P312", "property": "electric field gradients and quadrupole couplings", "method": {"name": "r²SCAN+U+rVV10 (U = 1.7 eV on Mn)", "program": "dft", "known_error": "In our tests on 74 crystals, none a known magnet or with a U, 83 quadrupole couplings lay typically 10% from the measured ones, but small ones can be far off, and in four salts with nearly degenerate d orbitals Fe's Mössbauer splittings were mostly 1.6 to 3 times too large."}, "notes": ["The gradients are for atoms at rest. Vzz is the tensor's principal value of largest size. A coupling is the size of eQVzz/h, for the isotope's tabulated quadrupole moment Q (Stone, IAEA, INDC(NDS)-0833, 2021).", "The gradients are those of the magnetic state, whose order, uneven filling of the orbitals or slight distortion can give a site a gradient or an asymmetry that the structure's symmetry forbids. Where it makes a site's atoms differ, the largest is given. An NQR line leaves out the hyperfine field of that order, which would split it.", "The remaining notes are on the crystal's structure and ground state.", "In our tests on five chlorides and bromides, the gap in r²SCAN with a U was up to 1.5 eV too narrow.", "r²SCAN+U+rVV10 can choose the wrong magnetic order, or give one to a crystal that really has none."], "caution": "The crystal's structure or ground state is in some doubt; see the notes after the results.", "structure": {"cell": {"a": 6.531, "c": 6.679}, "sites": [["K", "1a", 0, 0, 0], ["Mn", "1d", "1/3", "2/3", 0.5], ["As", "1f", "2/3", "1/3", 0.5], ["Cl", "6l", 0.3725, 0.0036, 0.7159]], "relaxed_in": "r²SCAN+U+rVV10 (U = 1.7 eV on Mn)", "starting_structure": "a calculated one from the Alexandria database"}, "values": {"sites": {"K": {"Vzz_1e21_V_per_m2": -0.72, "asymmetry": 0.0, "isotope": "39K", "quadrupole_coupling_size_MHz": 1.05, "highest_NQR_line_MHz": 0.524}, "Mn": {"Vzz_1e21_V_per_m2": 0.24, "asymmetry": 0.0, "isotope": "55Mn", "quadrupole_coupling_size_MHz": 1.89, "highest_NQR_line_MHz": 0.567}, "As": {"Vzz_1e21_V_per_m2": -0.027, "asymmetry": 0.45, "isotope": "75As", "quadrupole_coupling_size_MHz": 0.199, "highest_NQR_line_MHz": 0.103}, "Cl": {"Vzz_1e21_V_per_m2": 11.3, "asymmetry": 0.73, "Vzz_axis": "towards a neighbouring As", "isotope": "35Cl", "quadrupole_coupling_size_MHz": 22.4, "highest_NQR_line_MHz": 12.1}}}, "ground_state": {"method": "r²SCAN+U+rVV10", "program": "dft", "energy_above_hull_meV_per_atom": 57, "magnetic_order": "antiferromagnetic", "kind_of_order_is_decided_in_this_method": false}, "notes_on_the_results": {"notes": ["By Löwdin's projections, Cl's p orbital along the axis of Vzz holds 1.68 electrons, and the two across it 1.92 each on average. These counts move charge from anions to cations, so they compare only between sites with like neighbours, and to about 0.03 electron. In our tests such counts followed large changes of a gradient, but not always those of about 10%.", "The remaining notes are on the crystal's structure and ground state.", "The magnetic order is undecided, since the lowest states are too close to rank with confidence.", "The gap depends on the order: in r²SCAN+U+rVV10 and on the same k-points, another state, with a net moment of 5.0 μB per formula unit, has a gap that is 0.05 eV narrower."]}, "run_times": {"this_property": ["r²SCAN+U+rVV10 single point with electric field gradients (18 atoms, 96 k-points, spin-polarised): 21 s on 16 vCPUs (AMD EPYC).", "r²SCAN+U+rVV10 single point (18 atoms, 96 k-points, spin-polarised): 26 s on 16 vCPUs (AMD EPYC).", "Together these used 13 vCPU-minutes."]}}